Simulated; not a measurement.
{"material": "HfO2 with La on 6.25% of the cation sites and Mo on 3.12% of the cation sites, stress-free", "series": ["Fluorite oxides with 2 La on cation sites and 1 Mo on cation sites, in a cell of 32 formula units, stress-free: the host changes", "HfO2 with 2 X on cation sites and 1 Mo on cation sites, in a cell of 32 formula units, stress-free: the element X changes", "HfO2 with 2n La on cation sites and n Mo on cation sites, in a cell of 32 formula units, stress-free: the number n changes"], "method": "Plane-wave PAW DFT in our DFT code, with static nuclei, in a neutral periodic cell of 32 formula units, Hf29La2MoO64. Structures were searched with the learned potential PET-MAD, which also proposed the steps, and relaxed on r²SCAN+rVV10's forces at the k-point (¼, ¼, ¼). Values in r²SCAN, PBEsol and LDA are each relaxed again in that functional, on its own lattice, and HSE06's are single points on the r²SCAN+rVV10 structures. Energies, gaps and charges are taken on four k-points that include Γ, after a search for lower electronic states, which also tries spin in the main method, and in the others if the gap is narrow. A gap is between the last filled and the first empty level there, a defect's included. The smooth cutoff is centred at 570 eV, or 510 eV in HSE06. The cell's edges are free and its angles held, but for the monoclinic phase's own. The polar phase's long axis is a, its polar and spacer layers alternate along b, and its polar axis is c. Space groups are those of the pure oxides. Each phase was tested for a plateau by relaxing its atoms further, towards 0.001 eV/Å, and then its cell if they moved, and any fall of over 0.5 meV per formula unit was kept. The cations are in one fixed quasi-random arrangement. Coordinations are Hoppe's effective ones, with their weighted bond lengths. The search for the tetragonal phase leans against forms in which Hf and Zr lose their eighth bond, and of two searches for a sevenfold phase, one that keeps it whole is preferred to one that half collapses. Two cells' levels are lined up by the mean electrostatic potential at their O atoms. There is no vibrational, surface or interface energy.", "known_errors": ["The checks against measurements give mean differences, for r²SCAN+rVV10 unless another method is named. Our marks were set beforehand. A value's is in brackets, and changes between compositions or stresses have to be within 50% of their size, with 80% going the right way.", "The polar phase's lattice constants, against measured ones of HfO2 with Ce, Y or Zr and of ZrO2: 0.6% off on 16 values (mark 1%). This met our marks.", "The HSE06 gap, against a film of Hf0.5Zr0.5O2: 6% too high on 1 value (mark 10%). This met our marks.", "The tetragonal phase's energy over the monoclinic's at 0 K, against the heats of that change in hot HfO2 and ZrO2: 28% too high on 2 values (mark 30%); the change is 98% off. This missed our marks.", "Whether the dopants with which one lab found a high remanent polarisation (Y, La, Sr, Ba, Nd, Sm and Er) favour polar over monoclinic HfO2, at 6.25%, more than those with a low one (Al, Ga, In, Mg, Co and Ni): 42 of 42 pairs go the right way. This met our marks. The order within either group wasn't tested.", "Which way HfO2's phases move with more Y, Sr, Ba, Mg or Ce, against experiment: 5 of 6 go the right way. This met our marks. The wrong one is Mg's.", "Other dopants weren't checked, nor the effects of vacancies or strain.", "VASP's r²SCAN+rVV10 differs by 6% on 23 energies (of 36 meV per formula unit on average).", "In undoped crystals, on 33 energies (of 47 meV per formula unit on average), the differences from the RPA are 6% for r²SCAN+rVV10, 33% for r²SCAN, 13% for PBEsol, 35% for LDA and 50% for HSE06.", "A doped cell's stress-free phases are searched twice, the second time harder. So a lower form may remain.", "Another quasi-random arrangement of the dopants changed 84 energies between phases by 24% on average, and 28 meV per formula unit at most."], "doubts": ["Some of these results are doubtful; see the notes after them."], "energy_over_the_polar_phase_meV_per_formula_unit": {"monoclinic (P2₁/c)": {"r²SCAN+rVV10": -21.7, "r²SCAN": -38.4, "PBEsol": -38.5, "LDA": -26.6, "HSE06": -46.2, "methods_agree_on_the_sign": "yes"}, "antipolar orthorhombic (Pbca)": {"r²SCAN+rVV10": -18.8, "r²SCAN": -13.6, "PBEsol": -15.4, "LDA": -18.6, "HSE06": -10.1, "methods_agree_on_the_sign": "yes"}, "tetragonal (P4₂/nmc)": {"r²SCAN+rVV10": 29.0, "r²SCAN": 28.7, "PBEsol": 25.4, "LDA": 13.8, "HSE06": 23.2, "methods_agree_on_the_sign": "yes"}, "non-polar orthorhombic (Pbcn)": {"r²SCAN+rVV10": 53.3, "r²SCAN": 15.2, "PBEsol": 51.6, "HSE06": -0.2, "methods_agree_on_the_sign": "too close to tell among these, but there is no value in LDA"}}, "lowest_of_these": {"r²SCAN+rVV10": "monoclinic", "r²SCAN": "monoclinic", "PBEsol": "monoclinic", "LDA": "monoclinic", "HSE06": "monoclinic"}, "r²SCAN+rVV10_over_the_polar_phase_in_two_other_quasi_random_arrangements_searched_once_meV_per_formula_unit": [{"monoclinic": -27.4, "antipolar": -19.6, "tetragonal": 9.4, "Pbcn": 29.5}, {"monoclinic": -29.7, "antipolar": -13.3, "tetragonal": 27.4, "Pbcn": 21.2}], "changes": {"from": "HfO2, stress-free", "the monoclinic (P2₁/c) phase's energy over the polar phase's, in meV per formula unit": {"r²SCAN+rVV10": 22.5, "r²SCAN": 23.3, "PBEsol": 22.3, "LDA": 23.0, "HSE06": 23.1, "methods_agree_on_the_sign": "yes"}, "the antipolar orthorhombic (Pbca) phase's energy over the polar phase's, in meV per formula unit": {"r²SCAN+rVV10": 1.0, "r²SCAN": 2.4, "PBEsol": 1.3, "LDA": 0.0, "HSE06": 3.3, "methods_agree_on_the_sign": "too close to tell"}, "the tetragonal (P4₂/nmc) phase's energy over the polar phase's, in meV per formula unit": {"r²SCAN+rVV10": -52.3, "r²SCAN": -54.0, "PBEsol": -49.9, "LDA": -54.5, "HSE06": -54.0, "methods_agree_on_the_sign": "yes"}, "the non-polar orthorhombic (Pbcn) phase's energy over the polar phase's, in meV per formula unit": {"r²SCAN+rVV10": -12.6, "r²SCAN": -5.2, "PBEsol": -11.0, "HSE06": 3.9, "methods_agree_on_the_sign": "no among these, but there is no value in LDA"}, "the polar phase's gap, in eV": {"r²SCAN+rVV10": -2.85, "r²SCAN": -2.79, "PBEsol": -2.5, "LDA": -2.52, "HSE06": -3.01, "methods_agree_on_the_sign": "yes"}, "the polar phase's last filled and first empty levels, in eV": {"HSE06": [0.09, -2.93]}}, "phases": {"polar orthorhombic (Pca2₁)": {"search": "PET-MAD relaxed 51 starts, of which 51 kept this phase, and r²SCAN+rVV10 refined 2.", "r²SCAN+rVV10": {"a_b_c_A": [5.265, 5.062, 5.082], "volume_per_cation_site_A3": 33.86, "by_element": {"La": {"coordination": 6.8, "bond_A": 2.368, "bader_charge_e": 2.15}, "Hf": {"coordination": 6.7, "bond_A": 2.132, "bader_charge_e": 2.73}, "Mo": {"coordination": 5.7, "bond_A": 1.947, "bader_charge_e": 2.84}, "O": {"coordination": 3.3, "bond_A": 2.126, "bader_charge_e": -1.35}}, "mean_anion_shifts_from_fluorite_A": {"tetragonal_along_a": 0.353, "polar_along_c": 0.278, "antipolar_along_c": 0.275}, "rms_shift_from_the_pure_phase_A": 0.12}, "r²SCAN": {"a_b_c_A": [5.286, 5.075, 5.098]}, "PBEsol": {"a_b_c_A": [5.26, 5.06, 5.08]}, "LDA": {"a_b_c_A": [5.209, 5.02, 5.035]}, "gap_eV": {"r²SCAN+rVV10": 2.13, "r²SCAN": 2.19, "PBEsol": 1.88, "LDA": 1.85, "HSE06": 3.13}}, "monoclinic (P2₁/c)": {"search": "PET-MAD relaxed 51 starts, of which 51 kept this phase, and r²SCAN+rVV10 refined 2.", "r²SCAN+rVV10": {"a_b_c_A": [5.285, 5.127, 5.219], "angles_deg": [90.0, 90.0, 98.9], "volume_per_cation_site_A3": 34.93, "by_element": {"La": {"coordination": 6.6, "bond_A": 2.349, "bader_charge_e": 2.14}, "Hf": {"coordination": 6.7, "bond_A": 2.129, "bader_charge_e": 2.72}, "Mo": {"coordination": 5.6, "bond_A": 1.939, "bader_charge_e": 2.84}, "O": {"coordination": 3.3, "bond_A": 2.126, "bader_charge_e": -1.34}}}, "r²SCAN": {"a_b_c_A": [5.342, 5.154, 5.208], "angles_deg": [90.0, 90.0, 99.1]}, "PBEsol": {"a_b_c_A": [5.303, 5.134, 5.208], "angles_deg": [90.0, 90.0, 99.3]}, "LDA": {"a_b_c_A": [5.235, 5.085, 5.175], "angles_deg": [90.0, 90.0, 99.2]}, "gap_eV": {"r²SCAN+rVV10": 2.12, "r²SCAN": 2.15, "PBEsol": 1.84, "LDA": 1.82, "HSE06": 3.09}, "last_filled_and_first_empty_levels'_shifts_from_the_polar_phase_eV": {"HSE06": [0.02, -0.02]}}, "antipolar orthorhombic (Pbca)": {"search": "PET-MAD relaxed 51 starts, of which 51 kept this phase, and r²SCAN+rVV10 refined 2.", "r²SCAN+rVV10": {"a_b_c_A": [5.244, 5.033, 5.085], "volume_per_cation_site_A3": 33.55, "by_element": {"La": {"coordination": 6.9, "bond_A": 2.375, "bader_charge_e": 2.15}, "Hf": {"coordination": 6.8, "bond_A": 2.135, "bader_charge_e": 2.73}, "Mo": {"coordination": 6.3, "bond_A": 1.972, "bader_charge_e": 2.85}, "O": {"coordination": 3.3, "bond_A": 2.13, "bader_charge_e": -1.35}}}, "r²SCAN": {"a_b_c_A": [5.255, 5.048, 5.101]}, "PBEsol": {"a_b_c_A": [5.24, 5.032, 5.082]}, "LDA": {"a_b_c_A": [5.198, 4.99, 5.037]}, "gap_eV": {"r²SCAN+rVV10": 2.12, "r²SCAN": 2.13, "PBEsol": 1.85, "LDA": 1.84, "HSE06": 3.11}, "last_filled_and_first_empty_levels'_shifts_from_the_polar_phase_eV": {"HSE06": [-0.03, -0.05]}}, "tetragonal (P4₂/nmc)": {"search": "PET-MAD relaxed 51 starts, of which 51 kept this phase, and r²SCAN+rVV10 refined 8.", "r²SCAN+rVV10": {"a_b_c_A": [5.186, 5.11, 5.102], "volume_per_cation_site_A3": 33.8, "by_element": {"La": {"coordination": 7.8, "bond_A": 2.413, "bader_charge_e": 2.15}, "Hf": {"coordination": 6.6, "bond_A": 2.136, "bader_charge_e": 2.74}, "Mo": {"coordination": 4.8, "bond_A": 1.866, "bader_charge_e": 2.84}, "O": {"coordination": 3.2, "bond_A": 2.129, "bader_charge_e": -1.35}}, "rms_shift_from_the_pure_phase_A": 0.28, "share_of_Hf_and_Zr_with_eight_bonds_of_those_that_vacancies_allow": 0.48}, "r²SCAN": {"a_b_c_A": [5.229, 5.127, 5.115]}, "PBEsol": {"a_b_c_A": [5.176, 5.108, 5.099]}, "LDA": {"a_b_c_A": [5.089, 5.085, 5.065]}, "gap_eV": {"r²SCAN+rVV10": 2.41, "r²SCAN": 2.63, "PBEsol": 2.15, "LDA": 2.28, "HSE06": 3.42}, "last_filled_and_first_empty_levels'_shifts_from_the_polar_phase_eV": {"HSE06": [0.0, 0.29]}}, "non-polar orthorhombic (Pbcn)": {"search": "PET-MAD relaxed 51 starts, of which 51 kept this phase, and r²SCAN+rVV10 refined 4.", "r²SCAN+rVV10": {"a_b_c_A": [5.636, 4.987, 5.181], "volume_per_cation_site_A3": 36.41, "by_element": {"La": {"coordination": 6.4, "bond_A": 2.387, "bader_charge_e": 2.17}, "Hf": {"coordination": 5.8, "bond_A": 2.084, "bader_charge_e": 2.73}, "Mo": {"coordination": 5.2, "bond_A": 1.897, "bader_charge_e": 2.89}, "O": {"coordination": 2.8, "bond_A": 2.078, "bader_charge_e": -1.35}}}, "r²SCAN": {"a_b_c_A": [5.748, 4.961, 5.236]}, "PBEsol": {"a_b_c_A": [5.653, 4.98, 5.183]}, "gap_eV": {"r²SCAN+rVV10": 2.58, "r²SCAN": 2.61, "PBEsol": 2.31, "HSE06": 3.62}, "last_filled_and_first_empty_levels'_shifts_from_the_polar_phase_eV": {"HSE06": [-0.25, 0.24]}}}, "r²SCAN+rVV10_structure_of_the_polar_phase": {"cell_A": [[10.53, 0.0, 0.0], [0.0, 10.124, 0.0], [0.0, 0.0, 10.165]], "fractional_positions": {"La": "0.0070 0.0018 0.0007; 0.5054 0.4993 0.5015", "Hf": "0.0166 0.0090 0.5012; 0.9853 0.2457 0.2539; 0.9852 0.2440 0.7484; 0.0155 0.5090 0.9986; 0.0148 0.5106 0.4998; 0.9800 0.7428 0.2566; 0.9818 0.7392 0.7455; 0.2356 0.0102 0.2506; 0.2346 0.0097 0.7478; 0.2628 0.2397 0.9923; 0.2671 0.2345 0.4977; 0.2339 0.5112 0.7512; 0.2741 0.7432 0.9986; 0.2622 0.7479 0.5048; 0.5184 0.0093 0.0001; 0.5165 0.0046 0.5002; 0.4926 0.2347 0.2493; 0.4838 0.2387 0.7532; 0.5175 0.5075 0.9988; 0.4869 0.7454 0.2485; 0.4861 0.7438 0.7506; 0.7365 0.0107 0.2512; 0.7335 0.0101 0.7488; 0.7668 0.2468 0.0028; 0.7705 0.2404 0.5020; 0.7342 0.5111 0.2491; 0.7347 0.5088 0.7513; 0.7653 0.7377 0.9965; 0.7629 0.7413 0.5005", "Mo": "0.2321 0.5114 0.2479", "O": "0.1404 0.1592 0.1338; 0.1195 0.1459 0.3766; 0.1323 0.1434 0.6231; 0.1285 0.1570 0.8669; 0.0702 0.4231 0.1914; 0.1916 0.4169 0.4144; 0.0722 0.4096 0.6749; 0.1843 0.4129 0.9317; 0.1479 0.6372 0.1315; 0.1116 0.6437 0.3750; 0.1310 0.6446 0.6244; 0.1170 0.6441 0.8771; 0.0775 0.9019 0.2008; 0.1855 0.9145 0.4368; 0.0668 0.9091 0.6811; 0.1972 0.9030 0.9196; 0.3840 0.1184 0.1235; 0.3696 0.0887 0.3748; 0.3830 0.1097 0.6226; 0.3687 0.1025 0.8743; 0.3086 0.3682 0.1825; 0.4247 0.3155 0.4148; 0.3231 0.3491 0.6679; 0.4301 0.3394 0.9327; 0.3856 0.6042 0.1284; 0.3430 0.6143 0.3605; 0.3713 0.6188 0.6348; 0.3700 0.6052 0.8780; 0.3242 0.8472 0.1736; 0.4369 0.8306 0.4327; 0.3222 0.8492 0.6760; 0.4418 0.8374 0.9319; 0.6360 0.1434 0.1239; 0.6179 0.1405 0.3734; 0.6341 0.1459 0.6235; 0.6129 0.1447 0.8765; 0.5645 0.4071 0.1805; 0.6951 0.3991 0.4171; 0.5738 0.4047 0.7044; 0.6861 0.4139 0.9382; 0.6325 0.6432 0.1231; 0.6246 0.6546 0.3680; 0.6375 0.6508 0.6326; 0.6186 0.6451 0.8761; 0.5694 0.9122 0.1809; 0.6848 0.9125 0.4319; 0.5662 0.9132 0.6814; 0.6868 0.9127 0.9305; 0.8748 0.1206 0.1376; 0.8704 0.1065 0.3784; 0.8864 0.1055 0.6262; 0.8548 0.1223 0.8672; 0.8271 0.3533 0.1754; 0.9426 0.3384 0.4331; 0.8219 0.3443 0.6756; 0.9401 0.3392 0.9322; 0.8879 0.6128 0.1236; 0.8658 0.6042 0.3753; 0.8829 0.6056 0.6221; 0.8685 0.5924 0.8743; 0.8226 0.8487 0.1715; 0.9315 0.8397 0.4313; 0.8172 0.8433 0.6773; 0.9254 0.8186 0.9174"}}, "notes_on_the_results": {"doubts": ["The cell that is listed as tetragonal is so only on average. It has distorted with the cell's own period, and only 48% of the Hf and Zr that could have eight bonds keep them. An undistorted tetragonal phase would lie higher.", "In LDA, the Pbcn phase relaxed to a structure nearer to the polar phase. It ended 0.12 Å rms from the pure polar phase, with 0 atoms over 0.7 Å from its sites, and 6% of the way to another variant of it."]}, "run_times": ["one phase's search with PET-MAD, and its r²SCAN+rVV10 relaxations in our DFT code, 20 runs (96 atoms): 252 to 940 s each on 4 vCPUs (AMD EPYC).", "tighter r²SCAN+rVV10 relaxations of the phases in our DFT code, 15 runs (96 atoms): 70 to 245 s each on 8 vCPUs (AMD EPYC, Intel Xeon).", "r²SCAN+rVV10 single points in our DFT code, with a search for lower electronic states and Bader charges (96 atoms): 5,417 s on 8 vCPUs (Intel Xeon).", "the phases, bands and saddle relaxed again in r²SCAN, in our DFT code, with steps from PET-MAD (96 atoms): 4,096 s on 8 vCPUs (AMD EPYC).", "tighter r²SCAN relaxations of the phases in our DFT code (96 atoms): 568 s on 8 vCPUs (AMD EPYC).", "r²SCAN single points in our DFT code, with a search for lower electronic states (96 atoms): 1,532 s on 8 vCPUs (AMD EPYC).", "the phases, bands and saddle relaxed again in PBEsol, in our DFT code, with steps from PET-MAD (96 atoms): 2,056 s on 8 vCPUs (AMD EPYC).", "tighter PBEsol relaxations of the phases in our DFT code (96 atoms): 342 s on 8 vCPUs (Intel Xeon).", "PBEsol single points in our DFT code, with a search for lower electronic states (96 atoms): 274 s on 8 vCPUs (Intel Xeon).", "the phases, bands and saddle relaxed again in LDA, in our DFT code, with steps from PET-MAD (96 atoms): 5,652 s on 8 vCPUs (Intel Xeon).", "tighter LDA relaxations of the phases in our DFT code (96 atoms): 184 s on 8 vCPUs (AMD EPYC).", "LDA single points in our DFT code, with a search for lower electronic states (96 atoms): 351 s on 8 vCPUs (AMD EPYC).", "HSE06 single points in our DFT code, with a search for lower electronic states, 2 runs (96 atoms): 87 to 96 s each on one H100.", "r²SCAN+rVV10 single points in our DFT code, with a search for lower electronic states, 3 runs (96 atoms): 233 to 1,775 s each on 8 vCPUs (AMD EPYC, Intel Xeon)."]}